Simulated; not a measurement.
{"formula": "BaZnO2", "space_group": "Cmcm", "property": "orbital make-up of the electronic states", "method": {"name": "r²SCAN, with Löwdin's projections of the states", "program": "our DFT code", "known_error": "In our tests on 61 crystals, our DFT code and VASP agreed within 0.05 eV on a centre and 1 point on a share nine times in ten, but another choice of orbitals often changes a share by 10 to 60% of itself, and typically moves a centre by 0.1 eV, or by 0.3 for an early metal's d and 0.7 for a metal's p."}, "notes": ["Our DFT code projects the states on free atoms' orbitals, made orthogonal by Löwdin's method, and our own script averages over energy, so counts and shares are approximate.", "A shell's centre is the mean energy of the middle 80% of its filled states, over all its element's atoms, and its marks are the means around their 10% and 90% points. Its count includes its share of the bonds, so a formally empty shell has one too.", "What a shell has below the lowest energy that is counted, as in the 2s bands of N, O and F, is left out, so its count can be short.", "In our tests against measurement (in arXiv:1505.05245 and arXiv:2007.11150), r²SCAN put the d states of Zn and Cd 1.6 to 3.2 eV too high.", "Energies are from the valence-band top, and states are counted down to −12 eV, or −17 for Ba 5p and Zn 3d. A shell may have gaps between its marks, so its centre is a mean and needn't be a level. Weight in a distant band can pull a mark far out, and the centre too.", "The shares of the highest filled and the lowest empty state are means over any states that are degenerate with them. Those within 0.3 eV can differ, since a flatter band nearby can outweigh that state.", "The empty d shell of Ba is projected on for the shares, and not for the counts.", "The d shell of Ba is wide enough to take in part of the neighbours' states, so its weight in the filled states can be too high.", "These states are calculated without spin–orbit coupling, which would split Ba 5p.", "The remaining notes are on the crystal's structure and ground state.", "The gap in r²SCAN is typically 20 to 30% too narrow, by our tests."], "caution": "Some of these results are doubtful; see the notes after them.", "structure": {"cell": {"a": 3.478, "b": 11.986, "c": 5.945}, "sites": [["Ba", "4c", 0, 0.3728, 0.25], ["Zn", "4c", 0, 0.1073, 0.25], ["O", "4a", 0, 0, 0], ["O", "4c", 0, 0.691, 0.25]], "relaxed_in": "r²SCAN", "starting_structure": "a calculated one from the Alexandria database"}, "values": {"filled_shells": {"Ba 5p": {"electrons_per_atom": 5.9, "centre_eV": -11.1, "lower_mark_eV": -11.7, "upper_mark_eV": -10.0}, "Zn 3d": {"electrons_per_atom": 9.9, "centre_eV": -4.99, "lower_mark_eV": -5.7, "upper_mark_eV": -2.9}, "O 2p": {"electrons_per_atom": 5.4, "centre_eV": -1.88, "lower_mark_eV": -5.1, "upper_mark_eV": -0.5}}, "shares_within_0.3_eV_of_the_valence_band_top_percent": {"O 2p": 83, "Zn 3d": 13, "Ba 5d": 1, "the rest": 3}, "shares_within_0.3_eV_of_the_conduction_band_bottom_percent": {"O 2p": 10, "Ba 5d": 7, "Zn 3d": 1, "the rest": 82}, "shares_of_the_highest_filled_state_percent": {"O 2p": 85, "Zn 3d": 13, "Ba 5d": 1, "the rest": 2}, "shares_of_the_lowest_empty_state_percent": {"O 2p": 7, "Ba 5d": 5, "Zn 3d": 1, "the rest": 87}}, "ground_state": {"method": "r²SCAN", "program": "our DFT code", "energy_above_hull_meV_per_atom": 6, "magnetic_order": "none"}, "notes_on_the_results": {"notes": ["The highest energy at which Ba 5p holds most of the states is −10.31 eV, and the next band begins 4.45 eV above that.", "The rest of the states lies in shells that aren't named, such as most elements' outer s, or in no orbital, as between the atoms. At the conduction-band bottom it is so large that the named shells are a poor description. Most metals' empty p shells aren't projected on, so their neighbours' counts and shares take in part of that weight.", "The remaining notes are on the crystal's structure and ground state.", "The crystal lies 6 meV per atom above another structure of this formula, a measured one (COD 1540010) in space group P3_121."]}, "run_times": {"this_property": ["Our DFT code, r²SCAN single point with density of states, 2 runs (8 atoms, 320 k-points, 2,890-point k-mesh for the density of states): 16 to 19 s each on 16 vCPUs (AMD EPYC).", "Of these, the runs added for the analysis of the shells (methods run: r²SCAN) used 5.1 vCPU-minutes.", "Of these, the runs added for the analysis of the band edges (methods run: r²SCAN) used 4.3 vCPU-minutes.", "A calculation may also rest on runs that weren't added for it."]}}